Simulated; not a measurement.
{"formula": "Sc2CoAgSn2", "space_group": "P3m1", "property": "altermagnetism and spin splitting", "method": {"name": "r²SCAN", "program": "dft", "known_error": "Its classing of a given order agreed with a second analysis for all 137 antiferromagnets in our tests, so it is as sure as the calculated order and structure."}, "notes": ["The values leave out spin–orbit coupling.", "The remaining notes are on the crystal's structure and ground state.", "r²SCAN puts the magnetic metals Cr, Fe and Co too low in energy beside many of their compounds, so one that has been made can seem unstable, most of all where that element is among its competing phases.", "r²SCAN can give a metal moments that are too large, or that the real one lacks, and can choose the wrong order."], "caution": "The crystal's structure or ground state is in some doubt; see the notes after the results.", "structure": {"cell": {"a": 4.489, "c": 6.897}, "sites": [["Sc", "1a", 0, 0, 0], ["Sc", "1a", 0, 0, 0.4762], ["Co", "1b", "1/3", "2/3", 0.1785], ["Ag", "1c", "2/3", "1/3", 0.6627], ["Sn", "1b", "1/3", "2/3", 0.7797], ["Sn", "1c", "2/3", "1/3", 0.2489]], "relaxed_in": "r²SCAN", "starting_structure": "a calculated one, made by putting other elements into a structure from the Materials Project or the Crystallography Open Database and relaxing it with the learned potential PET-OMat"}, "values": {"is_altermagnet": false, "largest_spin_moment_within_a_sphere_μB": 1.58}, "ground_state": {"method": "r²SCAN", "program": "dft", "energy_above_hull_meV_per_atom": 39, "magnetic_order": "antiferromagnetic"}, "notes_on_the_results": {"notes": ["In the calculated order, spins are opposed in 2/3 of the Co–Co pairs at 4.49 Å. The real crystal's pattern can be another.", "It isn't an altermagnet, since a translation takes one spin's atoms to the other's, which makes the two spins' bands the same at every k-point. None of the orders that were searched is one.", "The remaining notes are on the crystal's structure and ground state.", "In its magnetic order, a distortion shifts atoms by up to 0.02 Å, which is averaged out in the structure that is given."]}}